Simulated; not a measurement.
{"material": "amorphous W₇₁Mg₂₉", "family": "amorphous metals", "design": {"base": "W", "second": "Mg", "second_percent": 29, "third": null, "third_percent": 0, "fourth": null, "fourth_percent": 0}, "nominal_atomic_percent": {"Mg": 29.0, "W": 71.0}, "method": "One cell of this glass, which learned potentials quenched from the melt and DFT then relaxed. One cell's values scatter about the glass's. So fast a quench leaves more disorder than a real glass has, and the composition may really crystallise or unmix. VASP then calculated the cells in r²SCAN at one k-point, without spin. A cell counts as relaxed if no force is over 0.15 eV/Å. A learned potential proposes how the ions follow a strain, and directions in which it slides are pinned. That can leave one cell's modulus a fifth too high. The moduli are Voigt's averages, an upper bound. Neighbours are counted within the mean of their solid-angle shells, and their means are over the atoms. The mean bond length is over all those pairs. The check against measurements used each kind of bond's median instead, and not this mean. The formation energy is from the elements' crystals and molecules, whose runs had their own cutoff and k-meshes, with no correction.", "check_against_measurements": {"summary": "Against measurements on amorphous metals, this method's mean error, and its root-mean-square error in a change, were: density 3% high and 9% (31 cases); Young's modulus 9% low and 17% (58 cases, and 2 with no value). Over amorphous materials of all sorts, they were 1% high and 2% for 50 bond lengths, and 1% high and 13% for 53 coordination numbers. No formation energy or thermal conductivity was compared. Magnetisations were compared almost only for alloys rich in Fe, Co and Ni. The spins start parallel, so a dilute alloy can keep a moment here and really be no ferromagnet, as Co₄₅Y₅₅ did, with 0.12 T.", "properties": {"density": {"bar": "missed, with an error in a change of 9%, against a bar of 5.5% and 80% for predicting no change", "least_change_taken_as_resolved": "10%"}, "Young's modulus": {"bar": "missed, with an error in a change of 17% (20% among films), against a bar of 11% and 81% for predicting no change", "least_change_taken_as_resolved": "22%"}}}, "caution": "Some of these results are doubtful; see the notes after them.", "atoms_in_the_cell": {"Mg": 29, "W": 71}, "density_g_per_cm3": 12.903, "youngs_modulus_gpa": null, "mean_coordination": 12.56, "mean_bond_length_angstrom": 2.964, "formation_energy_ev_per_atom": 0.466, "bulk_modulus_gpa": null, "shear_modulus_gpa": null, "failures": [], "structure_from_the_learned_potential": {"cubic_cell_side_angstrom": 12.169, "positions_angstrom": {"Mg": [[6.772, 1.57, 0.45], [8.645, 11.981, 3.407], [11.95, 1.236, 9.85], [9.41, 10.831, 10.748], [10.07, 0.973, 0.676], [5.57, 5.667, 6.352], [11.716, 0.618, 3.657], [8.146, 4.962, 4.867], [0.873, 3.898, 4.697], [8.543, 11.969, 7.831], [6.595, 4.653, 1.041], [10.987, 6.976, 7.656], [4.874, 2.843, 5.654], [9.545, 5.162, 9.438], [8.746, 1.901, 5.724], [8.648, 1.7, 10.212], [9.951, 3.007, 3.359], [6.286, 0.212, 5.222], [2.688, 1.332, 3.755], [6.798, 3.957, 10.546], [5.952, 1.549, 8.131], [7.122, 2.606, 3.315], [10.3, 2.538, 7.982], [10.567, 4.701, 5.963], [0.338, 4.367, 8.184], [7.566, 4.076, 7.655], [9.156, 3.736, 0.46], [1.219, 1.796, 6.598], [11.226, 11.899, 6.636]], "W": [[6.2, 10.058, 2.97], [11.588, 9.611, 9.102], [4.153, 11.602, 9.26], [3.643, 0.153, 6.629], [4.576, 9.96, 5.043], [9.865, 9.398, 7.096], [8.259, 7.153, 6.999], [1.719, 6.315, 3.26], [0.825, 10.594, 2.298], [11.332, 5.401, 2.916], [5.348, 6.459, 11.265], [6.781, 7.535, 1.613], [11.036, 9.692, 4.545], [5.876, 10.846, 7.52], [0.888, 0.786, 1.029], [7.12, 8.938, 11.243], [2.204, 8.245, 1.612], [1.486, 11.614, 8.312], [4.704, 4.275, 8.849], [11.631, 3.919, 10.94], [1.546, 7.104, 8.113], [3.508, 1.359, 0.922], [5.705, 8.317, 6.994], [0.66, 9.323, 6.761], [11.834, 3.233, 1.267], [6.812, 6.74, 9.12], [4.831, 9.124, 9.975], [2.295, 0.247, 10.789], [1.777, 8.949, 4.217], [2.787, 7.36, 11.264], [3.474, 10.684, 2.623], [1.219, 5.692, 0.521], [2.597, 10.258, 0.003], [8.813, 9.124, 3.046], [7.8, 9.846, 5.564], [8.903, 6.273, 2.378], [4.087, 6.937, 8.616], [4.058, 6.033, 1.553], [0.107, 8.603, 12.046], [8.113, 6.335, 11.662], [4.608, 3.237, 2.425], [7.708, 10.745, 0.949], [11.578, 7.914, 2.438], [3.265, 9.566, 7.299], [6.633, 11.621, 10.186], [0.023, 11.078, 11.416], [6.959, 7.621, 4.526], [1.721, 2.901, 11.431], [4.661, 1.789, 10.66], [9.408, 8.436, 0.502], [10.748, 6.036, 0.113], [3.04, 7.26, 5.895], [4.027, 4.09, 11.939], [0.013, 6.69, 10.176], [1.683, 11.305, 5.307], [10.534, 10.535, 1.499], [4.75, 8.757, 0.748], [7.758, 9.399, 8.69], [9.703, 7.912, 10.022], [5.169, 11.332, 0.14], [2.921, 4.654, 7.093], [9.876, 7.347, 4.825], [3.512, 4.911, 4.409], [2.059, 3.673, 2.031], [0.32, 6.918, 5.349], [2.917, 2.203, 8.878], [5.859, 5.436, 3.463], [4.322, 7.812, 3.483], [5.319, 0.372, 2.576], [2.402, 5.059, 9.961], [2.021, 9.351, 9.653]]}}, "structure_relaxed_by_dft": {"cubic_cell_side_angstrom": 12.098, "positions_angstrom": {"Mg": [[6.723, 1.578, 0.361], [8.606, 11.943, 3.403], [11.851, 1.233, 9.633], [9.32, 10.807, 10.672], [10.027, 1.021, 0.658], [5.56, 5.591, 6.366], [11.681, 0.605, 3.656], [8.108, 4.959, 4.864], [0.853, 3.82, 4.61], [8.463, 11.896, 7.829], [6.597, 4.638, 1.073], [10.934, 6.891, 7.641], [5.134, 2.882, 5.482], [9.472, 5.122, 9.401], [8.566, 1.878, 5.697], [8.646, 1.714, 10.138], [9.984, 2.974, 3.428], [6.213, 0.185, 5.17], [2.779, 1.289, 3.804], [6.836, 3.937, 10.549], [5.963, 1.572, 8.06], [7.203, 2.605, 3.191], [10.199, 2.533, 7.861], [10.559, 4.704, 5.896], [0.347, 4.242, 8.176], [7.55, 4.074, 7.638], [9.132, 3.741, 0.566], [1.047, 1.722, 6.5], [11.055, 11.82, 6.552]], "W": [[6.165, 10.029, 2.97], [11.468, 9.585, 9.093], [4.08, 11.576, 9.199], [3.582, 0.324, 6.652], [4.544, 9.887, 5.021], [9.795, 9.335, 7.129], [8.232, 7.13, 6.979], [1.719, 6.247, 3.186], [0.755, 10.503, 2.268], [11.249, 5.416, 2.931], [5.371, 6.452, 11.258], [6.732, 7.517, 1.621], [10.945, 9.703, 4.464], [5.778, 10.814, 7.459], [0.906, 0.75, 1.069], [7.076, 8.89, 11.187], [2.151, 8.19, 1.542], [1.426, 11.49, 8.206], [4.782, 4.276, 8.867], [11.476, 3.854, 10.898], [1.573, 6.963, 8.06], [3.499, 1.375, 0.894], [5.697, 8.25, 6.972], [0.562, 9.284, 6.762], [11.827, 3.241, 1.305], [6.777, 6.67, 9.096], [4.848, 9.085, 9.875], [2.236, 0.32, 10.723], [1.759, 8.869, 4.169], [2.751, 7.3, 11.201], [3.443, 10.657, 2.583], [1.288, 5.54, 0.466], [2.532, 10.206, 12.054], [8.755, 9.077, 3.045], [7.748, 9.805, 5.609], [8.843, 6.275, 2.396], [4.075, 6.83, 8.589], [4.061, 5.997, 1.557], [12.077, 8.606, 11.929], [8.098, 6.297, 11.665], [4.671, 3.225, 2.367], [7.667, 10.743, 0.949], [11.493, 7.917, 2.437], [3.236, 9.496, 7.255], [6.541, 11.59, 10.099], [0.009, 11.085, 11.325], [6.873, 7.604, 4.521], [1.645, 2.872, 11.39], [4.565, 1.853, 10.493], [9.349, 8.391, 0.493], [10.745, 5.983, 0.159], [3.082, 7.174, 5.857], [4.028, 4.072, 11.907], [0.035, 6.634, 10.136], [1.619, 11.163, 5.31], [10.409, 10.525, 1.461], [4.698, 8.735, 0.748], [7.668, 9.335, 8.652], [9.634, 7.846, 9.944], [5.116, 11.297, 0.163], [2.961, 4.435, 7.11], [9.845, 7.374, 4.841], [3.483, 4.824, 4.387], [2.145, 3.573, 2.058], [0.354, 6.936, 5.321], [2.774, 2.086, 8.662], [5.807, 5.413, 3.492], [4.289, 7.794, 3.457], [5.366, 0.379, 2.525], [2.445, 4.919, 9.881], [1.975, 9.27, 9.585]]}}, "notes_on_the_results": {"known_limit": "A later test found that the cells of amorphous W₇₁Mg₂₉ have partly unmixed. On average, W is 91% of the atoms in a cell's richer half and 47% in the other, where a random mix would give about 78% and 64%. The means over the cells may therefore depend on their size, and needn't be a uniform film's.", "why_null": "Values of youngs_modulus_gpa, bulk_modulus_gpa and shear_modulus_gpa that aren't known to be sound are left out."}, "run_times": ["melt and quench on the learned potential PET-MAD-S 1.6, 6 runs (100 atoms): 3,696 to 5,976 s each on 4 vCPUs (Intel Xeon).", "r²SCAN relaxation in VASP, 6 runs (100 atoms): 1,088 to 2,415 s each on 16 vCPUs (AMD EPYC, Intel Xeon).", "r²SCAN elastic constants in VASP, 6 runs (100 atoms): 1,240 to 2,317 s each on 16 vCPUs (AMD EPYC, Intel Xeon)."]}